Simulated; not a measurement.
{"film": "amorphous InGaZnO₄", "defect": "an oxygen vacancy", "method": "Plane-wave PAW DFT in VASP 6.6.1, with the potentials In_d, Ga_d_GW, Zn, O and H, at 450 eV, in a periodic amorphous cell of about 72 metal atoms, made self-consistent at the one k-point (¼, ¼, ¼). Each run begins with a rough one in PBEsol, which in a charged cell gives a BRMIX warning, as it starts from neutral atoms. Every run is a single point at a structure that r²SCAN relaxed in our DFT code, in a cell that a learned potential had quenched. A defect's structure is a minimum from a search about one site. It needn't be the lowest there, nor its charge the stable one. The cell has one defect for about 100 O, and a uniform background cancels any charge. Its O are matched to the perfect film's by the least movement, which also names any vacant site, and a distance from the defect is from the nearest of that site and its H. The O K edge is the absorption of X-rays by one O's 1s electron, in the dipole approximation, as the mean of three polarisations. The cell is made self-consistent, without spin, with a whole 1s electron or half of one taken from that O and from the cell, in the meta-GGA r²SCAN or LAK. With that density held, the empty levels are found at four special k-points. A line's energy is its level, plus the cost in total energy of the whole hole in the same functional, plus one constant for each method, which puts crystalline ZnO's highest peak at 537.6 eV, the median of seven published spectra, which span 1.1 eV. Lines are Gaussians, 1 eV wide at half height, and there are no vibrations or excitations of a second electron. Everything is for 528 to 548 eV. The edge is where the cross-section first reaches 0.25 Mb, the mean energy is weighted by it, and a peak is a maximum that stands out by 3% of the highest. An initial-state shift is the depth of r²SCAN's 1s level with no hole, less the mean in the perfect cell. For that, the levels of the half of the atoms that lie furthest from the defect are aligned with the perfect cell's. The O is the hydroxyl's, or at a vacancy the one within 4 Å whose level the vacancy changes most, up or down. It's compared with the O at the same site of the perfect film. A film's spectrum would be the mean over all its O. The initial-state shifts aren't corrected for the charged defect's periodic images or background. In, Ga and Zn count as bonded to O within 2.65, 2.35 and 2.5 Å, and to H within 2.45, 2.2 and 2.25, and H to O within 1.3.", "film's_making": "The film is modelled by 8 cubic, periodic and stoichiometric cells of 168 atoms, with no surface and no hydrogen of their own. A learned potential cooled each from a melt, at 10 K/ps from 1,900 to 700 K, at no pressure. r²SCAN relaxed the cells to zero pressure, though a cube keeps a shear stress of about 1 GPa, and aged them: it put a vacancy (neutral, and +2) or a proton at each O, or a hydride beside each metal atom, relaxed, undid that and relaxed again, and kept any form that was over 0.04 eV lower with no O–O or metal–metal bond. A wider search can still find lower ones. A sputtered or ALD film isn't made so, and its structure may differ.", "known_errors": "At three sites in r²SCAN with a whole hole, a 3×3×3 mesh in place of the four k-points changed the cross-section by 1% on average, and moved the edge and peaks by at most 0.1 eV, though a faint peak can come or go. No larger cell was tried, and no second code has repeated a spectrum.", "lab_check": "Six measured peaks of crystalline β-Ga₂O₃, In₂O₃ and Mg(OH)₂ were compared with our nearest ones. On the scale that we had fixed beforehand, from the highest peaks of ZnO and MgO, r²SCAN's with a whole hole were 1.0 eV off on average, or 30% of the peaks' spacing, which misses our bar of 15%. That matched different peaks of MgO, so after seeing the spectra we set the scale here on ZnO alone. On it the miss is 0.5 eV (15%) with a whole hole in either functional, which is no fresh test. Half a hole does as well on the oxides, but gives no separate first peak in the hydroxide. The heights weren't checked, and we found no measured spectrum of a film like these or of a defect.", "series": "O K edges: oxygen vacancies in amorphous InGaZnO₄", "cell": {"name": "cell 3, site 113", "atoms_with_no_defect": "In24 Ga24 Zn24 O96", "side_Å": 12.92, "film's_density_g/cm³": 5.84}, "charge": "+2", "metals_about_the_vacant_site_in_the_perfect_film": "InGa2", "atoms_within_4_Å_of_the_defect_or_described_below,_by_their_numbers_in_this_cell,_xyz_in_Å": "the vacant site: 0.00 0.00 0.00; In 16: 1.88 0.69 0.52; O 146: 1.34 -1.48 0.62; Ga 29: 0.00 1.18 -2.33; O 97: 1.63 1.50 -1.45; Ga 46: -0.18 -2.58 0.82; O 158: -1.25 2.04 -1.30; O 160: -1.54 1.50 1.71; O 134: -1.11 -1.53 1.99; Ga 33: -2.33 1.49 0.07; O 107: 0.00 -0.62 -2.76; Zn 67: 0.20 1.22 2.73; O 81: 1.09 2.51 1.45; O 127: -3.28 -0.01 -0.38; O 113: -0.74 -3.14 -0.89; O 102: 2.11 0.29 2.60; Zn 51: -1.24 -2.15 -2.42; In 7: 2.43 -1.78 2.43; O 73: 3.85 0.80 -0.08", "about_this_form": ["The film doesn't go back once this defect is undone, so its changes include a lasting rearrangement."], "O": "atom 107", "is": "the most changed O within 4 Å", "neighbours_(and_how_many_O_each_metal_has)": "Ga at 1.85 Å (4 O), Ga at 1.86 Å (4 O), Zn at 2.00 Å (4 O)", "from_the_defect_Å": 2.83, "in_the_perfect_film": "Ga at 1.87 Å (4 O), Ga at 1.93 Å (4 O), Ga at 1.93 Å (4 O)", "moved_from_there_Å": 0.36, "initial-state_shift_in_r²SCAN_eV": 0.23, "of_which_the_change_from_the_perfect_film_eV": -0.67, "absorption_in_the_perfect_film": {"cross-section_in_Mb_at_every_0.5_eV_from_528_eV": {"r²SCAN, whole hole": "0.00 0.00 0.00 0.00 0.00 0.00 0.00 0.01 0.03 0.09 0.26 0.59 1.08 1.38 1.26 1.10 1.00 0.96 0.91 0.85 0.81 0.73 0.59 0.46 0.45 0.52 0.56 0.52 0.44 0.39 0.37 0.34 0.32 0.33 0.38 0.41 0.39 0.38 0.35 0.32 0.35", "r²SCAN, half a hole": "0.00 0.00 0.00 0.00 0.00 0.00 0.00 0.02 0.06 0.13 0.24 0.42 0.73 0.98 1.17 1.28 1.20 1.12 1.13 1.12 1.05 0.97 0.77 0.61 0.64 0.74 0.74 0.67 0.58 0.53 0.47 0.41 0.40 0.45 0.48 0.46 0.45 0.42 0.36 0.38 0.42", "LAK, whole hole": "0.00 0.00 0.00 0.00 0.00 0.00 0.00 0.01 0.03 0.11 0.30 0.65 1.12 1.33 1.22 1.09 0.95 0.92 0.90 0.83 0.77 0.67 0.53 0.43 0.43 0.49 0.53 0.50 0.44 0.40 0.38 0.35 0.32 0.32 0.36 0.39 0.39 0.38 0.35 0.32 0.35"}, "peaks_in_eV_(and_Mb)": {"r²SCAN, whole hole": "534.5 (1.38), 540.9 (0.56), 545.4 (0.41)", "r²SCAN, half a hole": "535.5 (1.28), 540.7 (0.75), 544.9 (0.48)", "LAK, whole hole": "534.5 (1.33), 541.0 (0.53), 545.6 (0.39)"}, "edge_eV": {"r²SCAN, whole hole": 532.97, "r²SCAN, half a hole": 533.05, "LAK, whole hole": 532.91}, "mean_energy_eV": {"r²SCAN, whole hole": 538.72, "r²SCAN, half a hole": 539.14, "LAK, whole hole": 538.69}}, "absorption_with_the_defect": {"cross-section_in_Mb_at_every_0.5_eV_from_528_eV": {"r²SCAN, whole hole": "0.00 0.00 0.00 0.00 0.00 0.00 0.01 0.03 0.11 0.24 0.37 0.67 1.01 1.11 1.08 1.12 1.12 0.98 0.93 0.92 0.74 0.55 0.46 0.43 0.50 0.57 0.56 0.51 0.46 0.41 0.35 0.33 0.34 0.36 0.38 0.35 0.34 0.31 0.30 0.32 0.33", "r²SCAN, half a hole": "0.00 0.00 0.00 0.00 0.00 0.01 0.02 0.07 0.13 0.19 0.30 0.49 0.69 0.83 0.99 1.20 1.23 1.19 1.25 1.22 0.98 0.76 0.62 0.62 0.71 0.73 0.71 0.67 0.62 0.52 0.44 0.42 0.45 0.48 0.45 0.42 0.39 0.36 0.37 0.37 0.35", "LAK, whole hole": "0.00 0.00 0.00 0.00 0.00 0.00 0.01 0.04 0.13 0.27 0.41 0.73 1.03 1.11 1.08 1.09 1.05 0.94 0.91 0.88 0.69 0.53 0.45 0.43 0.48 0.53 0.51 0.47 0.44 0.40 0.35 0.33 0.32 0.34 0.36 0.36 0.35 0.32 0.31 0.32 0.32"}, "peaks_in_eV_(and_Mb)": {"r²SCAN, whole hole": "535.7 (1.14), 540.6 (0.58), 544.8 (0.38)", "r²SCAN, half a hole": "535.8 (1.24), 537.2 (1.27), 540.5 (0.73), 544.4 (0.48)", "LAK, whole hole": "534.5 (1.11), 540.5 (0.53), 545.2 (0.36)"}, "edge_eV": {"r²SCAN, whole hole": 532.55, "r²SCAN, half a hole": 532.83, "LAK, whole hole": 532.43}, "mean_energy_eV": {"r²SCAN, whole hole": 538.6, "r²SCAN, half a hole": 539.05, "LAK, whole hole": 538.53}}, "change_from_the_perfect_film_eV": {"edge": {"r²SCAN, whole hole": -0.42, "r²SCAN, half a hole": -0.22, "LAK, whole hole": -0.47}, "mean energy": {"r²SCAN, whole hole": -0.12, "r²SCAN, half a hole": -0.09, "LAK, whole hole": -0.16}}, "run_times": ["r²SCAN ground state, with core levels and field gradients, in VASP, 2 runs (167 to 168 atoms): 440 to 592 s each on 16 vCPUs (AMD EPYC, Intel Xeon).", "r²SCAN single point with a core hole, and its absorption at that density, in VASP, 2 runs (167 to 168 atoms): 1,729 to 2,436 s each on 16 vCPUs (AMD EPYC, Intel Xeon).", "r²SCAN single point with half a core hole, and its absorption at that density, in VASP, 2 runs (167 to 168 atoms): 2,027 to 2,416 s each on 16 vCPUs (AMD EPYC, Intel Xeon).", "LAK single point with a core hole, and its absorption at that density, in VASP, 2 runs (167 to 168 atoms): 1,904 to 2,071 s each on 16 vCPUs (AMD EPYC).", "LAK ground state, with core levels and field gradients, in VASP, 2 runs (167 to 168 atoms): 636 to 817 s each on 16 vCPUs (AMD EPYC, Intel Xeon)."]}